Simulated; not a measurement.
{"formula": "YMg2Pt", "space_group": "Cmcm", "property": "surface energy and work function", "of": {"face": "(1 0 0)", "termination": "YMg2Pt, with YMg2Pt at 2.09 Å beneath it as cut"}, "method": {"name": "r²SCAN on a slab", "program": "dft", "known_error": "In our r²SCAN tests, work functions were 0.2 eV too low on average and up to 0.7 (37 faces of 16 crystals), and five elements' mean surface energies within 21% of measurement; compounds' are untested."}, "notes": ["The surface stress is rough: in our test on one face of a metal, it went from 0.8 to 1.9 N/m with the mesh and the thickness.", "The cut breaks 19.2 Y–Mg (3.39 to 3.41 Å), 9.6 Mg–Pt (2.77 Å), 4.8 Mg–Mg (3.02 Å) and 4.8 Y–Pt (2.94 Å) bonds per nm², for the two new faces together.", "The slab is bare and stoichiometric. A learned potential (PET-OMat) chose its cut and starting positions, from which r²SCAN relaxed it. A reconstruction may have been missed, and no other thickness was tried.", "The values leave out spin–orbit coupling."], "structure": {"cell": {"a": 4.189, "b": 10.077, "c": 8.26}, "sites": [["Y", "4c", 0, 0.0595, 0.25], ["Mg", "8f", 0, 0.3477, 0.0553], ["Pt", "4c", 0, 0.7645, 0.25]], "relaxed_in": "r²SCAN", "starting_structure": "a calculated one from the Alexandria database", "slab": {"atoms": 40, "thickness_A": 10.5, "surface_cell": {"a": 8.26, "b": 10.08, "gamma": 90.0}}}, "values": {"surface_energy_J_per_m2": 1.19, "work_function_eV": 3.45, "tensile_surface_stress_averaged_over_directions_N_per_m": 0.8, "outer_atoms_move_out_from_slab_middle_A": {"Y": -0.18, "Pt": -0.22, "Mg": 0.04}}, "ground_state": {"method": "r²SCAN", "program": "dft", "energy_above_hull_meV_per_atom": 9, "magnetic_order": "none"}, "run_times": {"this_property": ["The learned potential PET-OMat, first guess at the structure, which DFT may not use (8 atoms): 7 s on 4 vCPUs (AMD EPYC).", "The learned potential PET-OMat, screening and relaxations of candidate slabs, 3 runs (at most 112 atoms): from 29 s (1 face) to 2.8 min (13 faces) on 16 vCPUs (AMD EPYC), summing to 3.8 min.", "r²SCAN relaxation in a fixed cell, 2 runs (cell with vacuum): 80 s (24 atoms, 45 k-points, 4 steps) and 98 s (16 atoms, 81 k-points, 5 steps) on 4 vCPUs (Intel Xeon).", "r²SCAN single point, 2 runs: 18 s (8 atoms, 1,183 k-points) and 2.3 min (24 atoms, 91 k-points, cell with vacuum) on 4 vCPUs.", "r²SCAN single point, 2 runs: 17 s (8 atoms, 1,352 k-points) and 19 s (16 atoms, 169 k-points, cell with vacuum) on 16 vCPUs.", "r²SCAN relaxation in a fixed cell (40 atoms, 20 k-points, cell with vacuum, 5 steps): 68 s on 16 vCPUs (Intel Xeon).", "r²SCAN single point, 2 runs: 50 s (8 atoms, 1,302 k-points) and 62 s (40 atoms, 42 k-points, cell with vacuum) on 16 vCPUs (Intel Xeon).", "Together these used 2.3 vCPU-hours.", "These runs were for 3 cuts of its faces together."]}}